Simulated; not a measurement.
{"formula": "Ba3CaSe4", "space_group": "Cmmm", "property": "Seebeck coefficient against doping and temperature", "of": {"carriers": "holes"}, "method": {"name": "Boltzmann equation at a constant relaxation time, on HSE06's bands with spin–orbit coupling, as our own script fitted them to its levels and r²SCAN's", "program": "The DFT code and BoltzTraP2 26.3.1", "known_error": "In our only tests with gaps over 1 eV in r²SCAN, on three oxides and TiCoSb, whose gaps reach 2.2 eV, it fell short of all 14 measured coefficients, typically by a third."}, "notes": ["BoltzTraP2 interpolated the bands from 259 k-points that symmetry leaves distinct, and misses further points near the edges by about 1 meV.", "Each mass is that of one parabolic band with as many holes and the same conductivity or Seebeck coefficient.", "The values without an axis are for grains of all orientations side by side.", "While one sign of carrier conducts, the coefficient depends on how the relaxation time changes with energy, and not on its length. The second set of values has scattering in proportion to the density of states, which in doped crystals missed measurements by more, nearly always falling short, and sometimes had the wrong sign.", "Doping only moves the Fermi level in the static crystal's bands, which is crude at 10²¹ per cm³. Phonon drag and polarons are left out, and whether the crystal can be so doped or so heated isn't calculated.", "The remaining notes are on the crystal's structure and ground state.", "The gap in r²SCAN+rVV10 is typically 20 to 30% too narrow, by our tests."], "caution": "Some of these results are doubtful; see the notes after them.", "values": {"net_doping_per_cm3": [1e+18, 1e+19, 1e+20, 1e+21], "seebeck_coefficient_microvolt_per_K": {"300 K": [512, 317, 142, 57], "600 K": [622, 425, 237, 102], "900 K": [692, 495, 302, 139]}, "seebeck_coefficient_with_scattering_by_density_of_states_microvolt_per_K": {"300 K": [446, 254, 89, 6], "600 K": [543, 346, 159, 28], "900 K": [604, 406, 213, 55]}, "seebeck_coefficient_by_axis_microvolt_per_K": {"a": {"300 K": [509, 314, 141, 51], "600 K": [618, 421, 233, 94], "900 K": [686, 488, 295, 131]}, "b": {"300 K": [518, 322, 143, 69], "600 K": [629, 432, 245, 117], "900 K": [704, 506, 314, 150]}, "c": {"300 K": [511, 315, 142, 51], "600 K": [619, 422, 234, 95], "900 K": [688, 490, 297, 134]}}, "conductivity_over_relaxation_time_1e18_per_ohm_m_s": {"300 K": [0.042, 0.42, 4.0, 30], "600 K": [0.037, 0.37, 3.5, 28], "900 K": [0.031, 0.31, 3.0, 25]}, "conductivity_over_relaxation_time_by_axis_1e18_per_ohm_m_s": {"a": {"300 K": [0.044, 0.43, 4.0, 30], "600 K": [0.037, 0.37, 3.6, 27], "900 K": [0.031, 0.31, 3.0, 24]}, "b": {"300 K": [0.039, 0.39, 3.8, 30], "600 K": [0.035, 0.35, 3.4, 30], "900 K": [0.031, 0.31, 3.1, 27]}, "c": {"300 K": [0.044, 0.44, 4.1, 31], "600 K": [0.038, 0.38, 3.6, 28], "900 K": [0.032, 0.31, 3.1, 25]}}, "fermi_level_below_the_valence_band_top_eV": {"300 K": [-0.08, -0.02, 0.06, 0.24], "600 K": [-0.24, -0.12, 0.02, 0.21], "900 K": [-0.42, -0.24, -0.05, 0.18]}, "conductivity_mass_in_electron_masses": {"300 K": [0.67, 0.67, 0.71, 0.93], "600 K": [0.77, 0.77, 0.8, 1.0], "900 K": [0.9, 0.9, 0.93, 1.1]}, "seebeck_mass_in_electron_masses": {"300 K": [1.2, 1.2, 1.2, 1.9], "600 K": [1.4, 1.4, 1.4, 1.9], "900 K": [1.6, 1.6, 1.6, 1.8]}, "highest_power_factor_over_relaxation_time_1e10_W_per_m_K2_s": {"300 K": 9.9, "600 K": 30, "900 K": 48}, "doping_at_that_power_factor_per_cm3": {"300 K": 1e+21, "600 K": 9e+20, "900 K": 9e+20}, "seebeck_coefficient_at_that_power_factor_microvolt_per_K": {"300 K": 57, "600 K": 108, "900 K": 146}, "with_a_coefficient_of_at_least_100_microvolt_per_K": {"highest_power_factor_over_relaxation_time_1e10_W_per_m_K2_s": {"300 K": 8.1}, "doping_at_that_power_factor_per_cm3": {"300 K": 2e+20}, "seebeck_coefficient_at_that_power_factor_microvolt_per_K": {"300 K": 115}}, "gap_of_these_bands_eV": 2.58}, "structure": {"cell": {"a": 9.125, "b": 12.893, "c": 4.561}, "sites": [["Ba", "2a", 0, 0, 0], ["Ba", "4f", 0.25, 0.25, 0.5], ["Ca", "2b", 0.5, 0, 0], ["Se", "4h", 0.2667, 0, 0.5], ["Se", "4i", 0, 0.2593, 0]], "relaxed_in": "r²SCAN+rVV10", "starting_structure": "a calculated one from the Alexandria database"}, "ground_state": {"method": "r²SCAN+rVV10", "program": "dft", "energy_above_hull_meV_per_atom": 47, "magnetic_order": "none"}, "notes_on_the_results": {"notes": ["The bands are r²SCAN's, corrected by a fit to HSE06's own levels at 40 k-points. Near the edges the fit misses a point that is left out of it by about 2 meV, on average.", "The bands have a gap of 2.58 eV, against a gap of 2.14 eV in r²SCAN with spin–orbit coupling.", "Within 0.3 eV of their top, the valence bands have maxima at Γ (one valley, shared by 2 bands) and at the zone-boundary point k = (0, 1, 0.5) (one valley, 0.20 eV lower). Here k is in the reciprocal axes of the conventional cell. Valleys with a barrier of under 15 meV between them count as one.", "The highest power factor is sought among the dopings of 10¹⁷ to 10²¹ per cm³ that give the coefficient the carriers' own sign, and leave the Fermi level within 0.5 eV of the gap. At 300 K it is still rising at one of those limits. At 300 K its coefficient is under 100 μV/K in size, so the carriers' own conduction of heat would leave a poor thermoelectric."]}, "run_times": {"this_property": ["r²SCAN single point, 2 runs (8 atoms): 4 s (32 k-points) and 8 s (128 k-points) on 4 vCPUs (AMD EPYC).", "r²SCAN single point with band energies, 2 runs (8 atoms, 32 k-points): 9 s (bands at 15 k-points) and 22 s (bands at 63 k-points) on 4 vCPUs (AMD EPYC).", "r²SCAN+SOC single point with band energies, 4 runs (8 atoms, 32 k-points): from 10 s (bands at 33 k-points) to 63 s (bands at 114 k-points) on 16 vCPUs, summing to 1.9 min.", "r²SCAN+SOC single point with band energies (8 atoms, 32 k-points, bands at 8 k-points): 39 s on 4 vCPUs (Intel Xeon).", "Gaussian-process model of a hybrid's correction to the bands, 3 runs: 1 to 2 s each on 4 vCPUs (AMD EPYC), summing to 4 s.", "HSE06+SOC single point with band energies, 2 runs (8 atoms, 16 k-points, light settings): 3.0 min (bands at 18 k-points) and 3.2 min (bands at 14 k-points) on 16 vCPUs (Intel Xeon).", "BoltzTraP2, band interpolation and Boltzmann transport (8 atoms, 10 bands, 259 irreducible k-points): 4 s on 4 vCPUs (AMD EPYC).", "BoltzTraP2, band interpolation and search for valleys (8 atoms, 10 bands, 259 irreducible k-points): 2 s on 4 vCPUs (AMD EPYC).", "Together these used 2.3 vCPU-hours."]}}